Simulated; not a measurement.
{"formula": "LaBiO2Cl2", "space_group": "P4mm", "property": "band gap", "method": {"name": "HSE06, without phonons or spin–orbit coupling, but for the values that name the coupling", "program": "dft", "known_error": "In our tests on 56 compounds of Tl, Pb or Bi, HSE06 without spin–orbit coupling missed the measured gap by 0.5 eV on average, and was usually too wide."}, "notes": ["The change that spin–orbit coupling makes to the gap is from HSE06 made self-consistent with it.", "In our tests on 16 gaps under 4 eV, HSE06 with the coupling was 0.2 eV narrower than measured on average, and it can be 1 eV narrower in an ionic crystal."], "values": {"band_gap_eV": 3.54, "gap_type": "indirect", "valence_top_at": "R", "conduction_bottom_at": "Z", "least_direct_gap_eV": 3.85, "least_direct_gap_at": "Z", "band_gap_with_spin_orbit_eV": 3.14, "least_direct_gap_with_spin_orbit_eV": 3.46}, "structure": {"cell": {"a": 4.016, "c": 7.152}, "sites": [["La", "1a", 0, 0, 0], ["Bi", "1b", 0.5, 0.5, 0.3457], ["O", "2c", 0.5, 0, 0.1871], ["Cl", "1a", 0, 0, 0.5603], ["Cl", "1b", 0.5, 0.5, 0.8362]], "relaxed_in": "r²SCAN", "starting_structure": "a calculated one from the Open Quantum Materials Database"}, "ground_state": {"method": "r²SCAN", "program": "dft", "energy_above_hull_meV_per_atom": 30, "band_gap_eV": 2.98, "band_gap_with_spin_orbit_eV": 2.58, "magnetic_order": "none"}, "notes_on_the_results": {"notes": ["The remaining notes are on the crystal's structure and ground state.", "The crystal lies 30 meV per atom above another structure of this formula, one from our own calculations in space group Imma."]}, "run_times": {"this_property": ["HSE06 single point with band energies, 2 runs (6 atoms, bands at 2 k-points): 7 s (32 k-points) and 10 s (72 k-points) on 16 vCPUs (Intel Xeon).", "HSE06+SOC single point with band energies (6 atoms, 32 k-points, bands at 2 k-points): 40 s on 16 vCPUs (Intel Xeon).", "Together these used 15 vCPU-minutes."]}}